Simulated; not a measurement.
{"formula": "KPuO2(CO3)", "space_group": "P6_3/mmc", "property": "magnetic ground state among collinear orders", "method": {"name": "r²SCAN", "program": "dft", "known_error": "On compounds of Ce, Yb and the actinides in our tests, it told rightly whether a magnet has a net moment or is an antiferromagnet in 29 of 41, and gave moments to 30 of 43 that have no magnetic order."}, "notes": ["The moments are spins alone, and a site's is that within a sphere whose radius is about 0.4 of its atom's shortest bond.", "A label such as O1 counts that element's sites, in the structure's order.", "The values with spin–orbit coupling rest on a further run, with no atom moved and the spins started along c. All the others leave it out.", "A partly filled 5f shell has several states in r²SCAN, and a calculation can end in one that is up to 0.1 eV per atom above the lowest, with another gap and another ranking of the magnetic orders.", "The moments on plutonium are the spins alone, without the orbital moment, which opposes the spin and is usually as large or larger. The real moments on plutonium, and their order, may be quite different, or they may vanish.", "r²SCAN puts the filled 5f levels of plutonium too high and the empty ones too low, so the real gap may be much wider than r²SCAN's, as it was by 1.5 to 2 eV in our tests of three dioxides.", "With spin–orbit coupling a gap in r²SCAN is usually too narrow, so it needn't be nearer the real one than the gap without.", "The nearest spins form triangles, whose three spins can't all be opposed. So a non-collinear order, which this search leaves out, may be lower."], "caution": "Some of these results are doubtful; see the notes after them.", "structure": {"cell": {"a": 5.093, "c": 9.94}, "sites": [["K", "2a", 0, 0, 0], ["Pu", "2c", "1/3", "2/3", 0.25], ["C", "2d", "1/3", "2/3", 0.75], ["O", "4f", "1/3", "2/3", 0.0692], ["O", "6h", 0.8122, 0.6244, 0.25]], "relaxed_in": "r²SCAN", "starting_structure": "a measured one from the Crystallography Open Database"}, "values": {"magnetic_order": "antiferromagnetic", "kind_of_order_is_decided_in_this_method": true, "net_moment_μB_per_formula_unit": 0.0, "site_moments_μB": {"Pu": [2.42, -2.42], "O1": [0.13, -0.13]}, "with_spin_orbit": {"sizes_of_spin_moments_μB": {"Pu": 2.33}}, "without_it_on_the_same_k_points": {"sizes_of_spin_moments_μB": {"Pu": 2.42}}, "list_of_orders": [{"order": "the ground state's order (spins opposed in 2/3 of the Pu–Pu pairs at 5.09 Å and 2/3 at 5.77 Å)", "energy_meV_per_magnetic_atom": -1.1}, {"order": "spins opposed in 2/3 of the Pu–Pu pairs at 5.09 Å and half at 5.77 Å", "energy_meV_per_magnetic_atom": -1.0}, {"order": "spins opposed in 2/3 of the Pu–Pu pairs at 5.09 Å and 1/3 at 5.77 Å", "energy_meV_per_magnetic_atom": -0.9}, {"order": "spins opposed in none of the Pu–Pu pairs at 5.09 Å and all at 5.77 Å", "energy_meV_per_magnetic_atom": -0.4}, {"order": "parallel spins", "energy_meV_per_magnetic_atom": 0}]}, "ground_state": {"method": "r²SCAN", "program": "dft", "energy_above_hull_meV_per_atom": 0}, "notes_on_the_results": {"notes": ["By their coarse meshes of k-points, the list's energies can be several meV off.", "Spins are opposed in 2/3 of the Pu–Pu pairs at 5.09 Å and in 2/3 at 5.77 Å. The spins form alternating (110) layers, 2.5 Å apart.", "This is the lowest state found from seven collinear starts. The list's distances and energies, per Pu, are from rougher runs with fewer k-points, on the structure relaxed from parallel spins. With the full k-points, and relaxed only where that promised a gain, this state lies 1.1 meV per Pu below parallel spins. Relaxing this order promised next to no gain, so its structure is the one to which the parallel start relaxed. The list leaves out further states, from −0.2 up."]}}